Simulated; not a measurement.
{"formula": "Ca3Cu4Ge4", "space_group": "Immm", "property": "orbital make-up of the electronic states", "method": {"name": "r²SCAN, with Löwdin's projections of the states", "program": "our DFT code", "known_error": "In our tests on 61 crystals, our DFT code and VASP agreed within 0.05 eV on a centre and 1 point on a share nine times in ten, but another choice of orbitals often changes a share by 10 to 60% of itself, and typically moves a centre by 0.1 eV, or by 0.3 for an early metal's d and 0.7 for a metal's p."}, "notes": ["Our DFT code projects the states on free atoms' orbitals, made orthogonal by Löwdin's method, and our own script averages over energy, so counts and shares are approximate.", "A shell's centre is the mean energy of the middle 80% of its filled states, over all its element's atoms, and its marks are the means around their 10% and 90% points. Its count includes its share of the bonds, so a formally empty shell has one too.", "Energies are from the Fermi level, and states are counted down to −12 eV, or −17 for Ge 4s and Ge 4p. A shell may have gaps between its marks, so its centre is a mean and needn't be a level. Weight in a distant band can pull a mark far out, and the centre too.", "Densities of states are of both spins, and are converged to about 5%, except beside narrow peaks and in dips. Those at the Fermi level are averaged over about 0.1 eV, so beside a steep edge they take in its tail.", "The rest of the states lies in shells that aren't named, such as most elements' outer s, or in no orbital, as between the atoms. Most metals' empty p shells aren't projected on, so their neighbours' counts and shares take in part of that weight.", "The empty d shell of Ca is projected on for the shares, and not for the counts.", "The d shell of Ca is wide enough to take in part of the neighbours' states, so its weight at the Fermi level can be too high."], "caution": "The crystal's structure or ground state is in some doubt; see the notes after the results.", "structure": {"cell": {"a": 4.254, "b": 6.733, "c": 13.849}, "sites": [["Ca", "2a", 0, 0, 0], ["Ca", "4j", 0.5, 0, 0.3717], ["Cu", "8l", 0, 0.3136, 0.3296], ["Ge", "4h", 0, 0.1852, 0.5], ["Ge", "4i", 0, 0, 0.2207]], "relaxed_in": "r²SCAN", "starting_structure": "a calculated one from the Alexandria database"}, "values": {"filled_shells": {"Cu 3d": {"electrons_per_atom": 9.7, "centre_eV": -2.98, "lower_mark_eV": -3.8, "upper_mark_eV": -2.0}, "Ge 4s": {"electrons_per_atom": 1.6, "centre_eV": -8.4, "lower_mark_eV": -9.9, "upper_mark_eV": -3.5}, "Ge 4p": {"electrons_per_atom": 3.6, "centre_eV": -2.36, "lower_mark_eV": -5.0, "upper_mark_eV": -0.4}}, "states_at_the_fermi_level_per_eV_per_atom": 0.44, "mean_states_per_eV_per_atom_in_ranges_from_the_fermi_level": {"−1.5 to 0 eV": 0.55, "−0.3 to 0 eV": 0.48, "0 to 0.3 eV": 0.39, "0 to 1.5 eV": 0.23}, "shares_at_the_fermi_level_percent": {"Ge 4p": 54, "Ca 3d": 22, "Cu 3d": 15, "Ge 4s": 2, "the rest": 7}, "states_at_the_fermi_level_per_eV_per_atom_of_its_element": {"Ca 3d": 0.36, "Cu 3d": 0.18, "Ge 4s": 0.022, "Ge 4p": 0.65}}, "ground_state": {"method": "r²SCAN", "program": "our DFT code", "energy_above_hull_meV_per_atom": 40, "magnetic_order": "none"}, "notes_on_the_results": {"notes": ["Within 1.5 eV of the Fermi level the density of states, per eV and atom and averaged over about 0.1 eV, is highest (0.69) at −0.65 eV. Within 1.5 eV of the Fermi level it is lowest (0.12) at +1.35 eV.", "The remaining notes are on the crystal's structure and ground state.", "Another structure of this formula, one from Alexandria in space group Immm too but with its atoms arranged differently, lies 33 meV per atom below the crystal."]}, "run_times": {"this_property": ["Our DFT code, r²SCAN single point with density of states, 2 runs (11 atoms, 9×9×9 k-mesh, 16×16×16 k-mesh for the density of states): 37 to 79 s each on 16 vCPUs.", "Of these, the runs added for the analysis of the shells (methods run: r²SCAN) used 9.9 vCPU-minutes.", "Of these, the runs added for the analysis of the Fermi level (methods run: r²SCAN) used 21 vCPU-minutes.", "A calculation may also rest on runs that weren't added for it."]}}